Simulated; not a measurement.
{"formula": "Cr2B", "space_group": "Fddd", "property": "phonon-limited electrical resistivity", "method": {"name": "An attempt at harmonic phonons and their coupling to each spin's electrons by linear response in PBEsol, without spin–orbit coupling", "program": "dft", "known_error": "It leaves out magnons and disorder of the spins, and in our tests it gave 0.24 to 0.79 times the measured resistivities of seven magnets that are ordered at 300 K, and Fe's current a polarisation of 21%, against 77% measured in a film (arXiv:2412.20531)."}, "notes": ["It's in PBEsol since we don't run r²SCAN's linear response on magnets.", "The remaining notes are on the crystal's structure and ground state.", "r²SCAN puts the magnetic metals Cr, Fe and Co too low in energy beside many of their compounds, so one that has been made can seem unstable, most of all where that element is among its competing phases.", "r²SCAN can give a metal moments that are too large, or that the real one lacks, and can choose the wrong order."], "caution": "The crystal's structure or ground state is in some doubt; see the notes after the results.", "values": {"resistivity_300K_microohm_cm": null}, "structure": {"origin_choice": 2, "cell": {"a": 4.228, "b": 7.338, "c": 14.582}, "sites": [["Cr", "16f", 0.125, 0.2908, 0.125], ["Cr", "16g", 0.125, 0.125, 0.5412], ["B", "16g", 0.125, 0.125, 0.2505]], "relaxed_in": "r²SCAN", "starting_structure": "a calculated one from the Materials Project"}, "ground_state": {"method": "r²SCAN", "program": "dft", "energy_above_hull_meV_per_atom": 58, "magnetic_order": "antiferromagnetic"}, "notes_on_the_results": {"notes": ["No value is given. PBEsol loses its moments, so the response would be of another state than the ground state's. Either state may be the real one.", "The remaining notes are on the crystal's structure and ground state.", "In its magnetic order, a distortion shifts atoms by up to 0.02 Å, which is averaged out in the structure that is given."]}, "run_times": {"this_property": ["PBEsol single point, 2 runs (12 atoms): 13 s (96 k-points, spin-polarised) and 20 s (768 k-points) on 4 vCPUs (AMD EPYC).", "PBEsol single point (12 atoms, 768 k-points, spin-polarised): 25 s on 16 vCPUs (AMD EPYC).", "PBEsol relaxation (12 atoms, 320 k-points, 7 steps): 32 s on 4 vCPUs (AMD EPYC).", "Together these used 11 vCPU-minutes."]}}